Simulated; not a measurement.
{"material": "amorphous SiO₂/largely crystalline HfO₂ with an oxide layer of 50% Be and 50% La, at 3.6×10¹⁴ cations/cm²", "family": "thinner and thicker dipole layers between amorphous silica and largely crystalline hafnia", "design": {"dopant": "La", "codopant": "Be", "share": 50, "cations": 4}, "added_cations_1e14_per_cm2": {"Be": 1.81, "La": 1.81}, "method": "Learned potentials made this structure. NEP89 quenched the two films, and PET-MAD relaxed them, and then, with every mass set to 25 u, melted the middle of the stack at 5000 K, held it at 3200 K for 4.5 ps, cooled it to 1400 K in 9 ps and then to 100 K, and relaxed it. r²SCAN at 500 eV (PAW, Γ point, dipole correction) then relaxed it for up to 12 steps, towards 0.12 eV/Å. Atoms tagged 0 stayed where the potentials put them, and those tagged 2 moved as one body. The undoped stacks' and crystalline oxides' values were calculated beforehand in the DFT code, with the same PAW files. A threshold shift is the vacuum step of a blank, which is the same stack with a layer of HfO₂, less this stack's. The blank's layer has as many cations as this one. What HSE06 adds to the blank is taken from a blank with eight. No cell was tested for whether bonds still join the silica to the hafnia.", "check_against_measurements": "At this dose the method failed its check. With La, Al and Y, mean shifts from the blank were 0.165 V off, where predicting no shift gives 0.166, though the three came out in the measured order. From the stack with no layer, which wasn't the check's zero, they were 0.05 V off. The measured values were interpolated or scaled from other doses, and the other elements and quantities are unchecked at this one. No measured shift was compared for Be. Measured with La alone, in other stacks: −55 mV for each 10¹⁴/cm² (Suarez-Segovia et al., IEEE Electron Device Letters), and −0.35 V from a cap of unknown dose (Sato et al., VLSI Symposium 2008).", "limits": "There is no silicon channel, gate metal or fixed charge, and the layer was put at the interface by hand. The potentials have no explicit long-range electrostatics. PET-MAD's energies favour large dipoles more than r²SCAN's do, so it probably exaggerates differences between layers. The slab's free faces can set its gap. The melt's height is fixed by an assumed volume for each oxide, which the added thickness mostly repeats.", "note": "This is one small glass. Its step scatters from glass to glass by 0.6 to 1.2 V, depending on the layer, so only the mean of many is a prediction. A state's shares are as the DFT code divides it among the atoms, and another division would give other shares.", "zero_of_the_shifts": "The blank only adds HfO₂ to HfO₂, which should shift nothing, yet its vacuum step lies 0.21 ± 0.05 V from that of the stack with no layer, for an unknown cause. So the zero of these shifts is unsure by about that much, and those from the blank were mostly more negative than the measured ones.", "threshold_shift_of_all_cells_V": {"mean": -0.301, "standard_error": 0.077, "cells": 127, "mean_from_the_stack_with_no_layer": -0.089}, "r2SCAN": {"vacuum_step_hafnia_less_silica_eV": -2.507, "slab_gap_eV": 3.9, "highest_filled_state_shares": {"O": 0.94, "Si": 0.03, "Hf": 0.01, "Be": 0.02, "La": 0.0}, "lowest_empty_state_shares": {"O": 0.41, "Si": 0.0, "Hf": 0.58, "Be": 0.0, "La": 0.0}, "threshold_shift_V": 0.689, "largest_force_left_eV_per_angstrom": 0.071, "dopants": {"Be": {"effective_coordination_number": 2.92, "oxygen_bond_angstrom": 1.529, "share_of_its_oxygens_on_Si": 0.67, "share_of_its_oxygens_on_Hf": 0.5}, "La": {"effective_coordination_number": 4.45, "oxygen_bond_angstrom": 2.389, "share_of_its_oxygens_on_Si": 0.55, "share_of_its_oxygens_on_Hf": 0.64}}, "Si_O_Si_bridges": 43, "oxygens_on_one_Si": 10, "O_O_bonds": 0}, "structure_from_the_learned_potentials": {"cell_angstrom": [10.5, 10.5, 28.0], "elements": "O O O Si O O Si Si O O O O O O Si O O Si Si O O O Si O O Si Si Si Si O O O Si Si O O O O O O O O O Si O Si O O O O O O Si Si Si O Si O Si O Si O O Si O Si Si O O O O O O O Hf Hf O O O Hf O O O Hf O Hf Hf O O O O Hf O Hf O O Hf O Hf O Hf O O Hf O Hf O O O O O O Hf O O O O Hf Hf Hf O O O O O Hf O Hf O O O Hf Hf Hf O O Hf O Hf O O O O O Be Be O O La O O La O", "tags": "010101000100110001111001111100000010100001110011001100111000000011110011212111122111122221111111211112222122122221112211222111121211211221221121111111111", "positions_angstrom": [[1.491, 1.993, 8.983], [2.264, 4.004, 10.622], [9.067, 2.102, 5.477], [6.18, 9.488, 10.9], [9.126, 8.83, 7.634], [3.03, 4.966, 13.023], [10.117, 4.784, 8.358], [3.852, 3.66, 6.646], [1.049, 8.034, 7.701], [5.198, 8.488, 10.159], [8.272, 7.332, 5.634], [5.706, 0.946, 8.204], [7.609, 2.057, 9.966], [0.287, 10.213, 8.898], [5.2, 6.271, 7.26], [8.322, 10.027, 5.439], [3.523, 3.583, 8.206], [0.857, 0.777, 9.927], [1.965, 4.048, 12.247], [0.507, 4.767, 12.394], [9.164, 9.168, 12.245], [2.605, 4.09, 5.734], [10.39, 8.672, 8.637], [1.698, 10.327, 11.018], [9.125, 6.421, 11.853], [8.732, 2.101, 11.143], [6.639, 8.687, 13.827], [9.696, 4.941, 11.508], [1.323, 4.971, 6.108], [8.034, 4.657, 5.831], [4.728, 7.453, 6.255], [4.507, 6.543, 8.708], [7.152, 0.854, 8.955], [3.943, 8.838, 6.55], [2.658, 7.881, 10.284], [4.949, 4.838, 6.556], [10.029, 4.774, 9.935], [9.481, 3.463, 7.655], [6.614, 1.457, 5.758], [8.233, 0.871, 7.736], [0.058, 4.29, 5.369], [7.295, 9.967, 9.81], [1.811, 2.621, 12.98], [3.958, 7.92, 9.346], [1.112, 4.947, 7.736], [1.286, 8.006, 6.089], [10.191, 1.6, 10.709], [3.724, 1.958, 10.443], [4.82, 10.1, 6.124], [6.773, 6.34, 7.522], [8.321, 1.171, 12.407], [9.995, 7.921, 9.979], [9.26, 3.594, 6.037], [5.319, 1.043, 6.614], [2.775, 2.924, 9.519], [3.229, 8.789, 12.682], [4.532, 1.549, 11.798], [9.29, 6.03, 7.719], [9.034, 8.709, 6.01], [0.013, 8.662, 5.361], [8.076, 6.075, 6.638], [2.578, 8.879, 5.7], [1.52, 6.485, 5.611], [8.101, 0.973, 6.113], [6.596, 8.684, 12.227], [2.116, 8.776, 11.529], [9.845, 7.892, 11.613], [0.886, 7.922, 12.144], [3.565, 8.89, 8.129], [4.25, 2.17, 6.218], [5.506, 0.364, 11.33], [5.43, 2.755, 12.384], [6.855, 5.509, 21.933], [7.212, 8.865, 17.02], [4.143, 5.746, 22.033], [6.764, 6.944, 16.077], [2.071, 5.72, 16.724], [0.484, 1.888, 16.674], [2.012, 0.361, 14.743], [4.26, 1.844, 22.072], [8.167, 0.395, 22.075], [3.886, 4.05, 16.494], [8.013, 3.925, 18.83], [1.583, 7.68, 17.276], [5.245, 8.032, 14.501], [6.925, 7.437, 21.247], [1.361, 3.702, 20.464], [5.222, 7.459, 22.466], [10.441, 3.627, 22.052], [5.826, 0.469, 18.405], [10.368, 8.519, 16.474], [3.888, 5.504, 18.267], [3.757, 0.881, 13.093], [1.932, 3.353, 17.084], [8.302, 1.441, 19.721], [5.531, 1.925, 15.59], [9.518, 9.217, 21.868], [10.497, 7.32, 18.713], [9.285, 5.436, 18.468], [4.978, 6.624, 17.039], [9.264, 2.164, 18.012], [7.984, 8.195, 22.639], [8.27, 6.319, 20.102], [9.133, 5.246, 21.627], [5.65, 2.093, 20.639], [6.522, 0.251, 16.488], [2.674, 2.253, 20.991], [4.854, 5.533, 20.218], [4.593, 10.038, 16.251], [2.289, 5.159, 21.47], [2.938, 0.136, 22.232], [8.442, 9.15, 20.158], [6.345, 4.015, 20.485], [7.689, 2.088, 16.755], [3.364, 9.938, 19.903], [2.618, 6.998, 19.026], [10.216, 6.906, 22.113], [4.133, 9.073, 21.702], [5.927, 3.462, 16.771], [0.356, 10.496, 15.926], [4.59, 3.794, 22.547], [5.451, 0.154, 22.193], [7.978, 3.433, 21.531], [9.401, 0.098, 17.629], [2.934, 1.796, 17.846], [8.997, 8.665, 18.001], [6.607, 4.885, 15.584], [9.345, 1.938, 21.409], [2.547, 8.106, 15.443], [0.166, 0.489, 22.02], [1.981, 9.664, 17.621], [3.775, 0.09, 18.004], [6.787, 0.253, 20.567], [3.574, 9.537, 14.483], [10.424, 3.973, 17.704], [2.836, 7.487, 21.928], [1.647, 0.357, 20.499], [7.684, 7.639, 14.464], [1.253, 6.964, 20.721], [5.758, 8.908, 20.299], [0.33, 1.939, 19.797], [0.042, 5.236, 20.117], [0.795, 8.933, 20.835], [2.405, 4.144, 18.842], [9.108, 10.425, 13.083], [2.38, 1.389, 13.568], [6.73, 10.215, 14.431], [8.686, 3.643, 11.805], [3.592, 6.03, 14.806], [9.619, 0.21, 14.501], [8.356, 6.658, 17.246], [6.999, 2.448, 13.806], [5.399, 3.983, 18.594]]}, "structure_after_r2SCAN": {"cell_angstrom": [10.5, 10.5, 28.0], "elements": "O O O Si O O Si Si O O O O O O Si O O Si Si O O O Si O O Si Si Si Si O O O Si Si O O O O O O O O O Si O Si O O O O O O Si Si Si O Si O Si O Si O O Si O Si Si O O O O O O O Hf Hf O O O Hf O O O Hf O Hf Hf O O O O Hf O Hf O O Hf O Hf O Hf O O Hf O Hf O O O O O O Hf O O O O Hf Hf Hf O O O O O Hf O Hf O O O Hf Hf Hf O O Hf O Hf O O O O O Be Be O O La O O La O", "tags": "010101000100110001111001111100000010100001110011001100111000000011110011212111122111122221111111211112222122122221112211222111121211211221221121111111111", "positions_angstrom": [[1.491, 1.993, 8.983], [2.171, 4.14, 10.523], [9.067, 2.102, 5.477], [6.123, 9.56, 10.869], [9.126, 8.83, 7.634], [2.999, 5.255, 12.86], [10.117, 4.784, 8.358], [3.852, 3.66, 6.646], [1.049, 8.034, 7.701], [5.222, 8.458, 10.172], [8.272, 7.332, 5.634], [5.706, 0.946, 8.204], [7.594, 2.127, 9.883], [0.273, 10.218, 8.91], [5.2, 6.271, 7.26], [8.322, 10.027, 5.439], [3.523, 3.583, 8.206], [0.833, 0.8, 9.923], [1.942, 4.278, 12.148], [0.459, 4.933, 12.361], [9.194, 9.274, 12.226], [2.605, 4.09, 5.734], [10.39, 8.672, 8.637], [1.677, 10.368, 11.029], [9.047, 6.51, 11.851], [8.698, 2.175, 11.064], [6.573, 9.073, 13.842], [9.639, 5.041, 11.48], [1.323, 4.971, 6.108], [8.034, 4.657, 5.831], [4.728, 7.453, 6.255], [4.507, 6.543, 8.708], [7.152, 0.854, 8.955], [3.943, 8.838, 6.55], [2.679, 7.923, 10.321], [4.949, 4.838, 6.556], [9.989, 4.818, 9.93], [9.481, 3.463, 7.655], [6.614, 1.457, 5.758], [8.233, 0.871, 7.736], [0.058, 4.29, 5.369], [7.295, 9.999, 9.833], [1.818, 2.889, 12.933], [3.964, 7.924, 9.351], [1.112, 4.947, 7.736], [1.286, 8.006, 6.089], [10.171, 1.65, 10.697], [3.674, 2.12, 10.469], [4.82, 10.1, 6.124], [6.773, 6.34, 7.522], [8.204, 1.232, 12.275], [10.007, 7.932, 9.988], [9.26, 3.594, 6.037], [5.319, 1.043, 6.614], [2.72, 3.0, 9.497], [3.172, 8.873, 12.743], [4.543, 1.67, 11.747], [9.29, 6.03, 7.719], [9.034, 8.709, 6.01], [0.013, 8.662, 5.361], [8.076, 6.075, 6.638], [2.578, 8.879, 5.7], [1.52, 6.485, 5.611], [8.101, 0.973, 6.113], [6.574, 8.914, 12.261], [2.098, 8.827, 11.541], [9.826, 7.962, 11.615], [0.87, 7.957, 12.157], [3.565, 8.89, 8.129], [4.25, 2.17, 6.218], [5.343, 0.406, 11.18], [5.529, 2.793, 12.321], [6.626, 6.035, 21.798], [6.953, 9.337, 17.007], [3.913, 6.272, 21.898], [6.508, 7.39, 16.037], [1.76, 6.168, 16.554], [0.225, 2.401, 16.5], [1.917, 0.738, 14.708], [4.03, 2.369, 21.937], [7.937, 0.92, 21.94], [3.621, 4.55, 16.319], [7.85, 4.426, 18.782], [1.363, 8.14, 17.148], [5.163, 8.445, 14.52], [6.695, 7.962, 21.111], [1.131, 4.228, 20.328], [4.992, 7.985, 22.331], [10.211, 4.152, 21.917], [5.575, 1.016, 18.317], [10.165, 9.003, 16.364], [3.666, 5.977, 18.16], [3.698, 1.061, 13.033], [1.646, 3.897, 16.907], [8.078, 1.944, 19.587], [5.346, 2.321, 15.431], [9.288, 9.742, 21.733], [10.28, 7.826, 18.615], [9.074, 5.942, 18.349], [4.682, 7.122, 16.938], [9.027, 2.679, 17.877], [7.754, 8.72, 22.504], [8.04, 6.845, 19.967], [8.904, 5.772, 21.491], [5.421, 2.619, 20.504], [6.332, 0.723, 16.461], [2.444, 2.779, 20.856], [4.624, 6.059, 20.083], [4.422, 10.466, 16.2], [2.059, 5.685, 21.335], [2.708, 0.661, 22.097], [8.213, 9.676, 20.022], [6.115, 4.541, 20.349], [7.471, 2.61, 16.608], [3.133, 10.474, 19.77], [2.388, 7.473, 18.894], [9.987, 7.432, 21.977], [3.903, 9.599, 21.567], [5.578, 3.928, 16.548], [0.208, 10.969, 15.84], [4.361, 4.319, 22.412], [5.221, 0.68, 22.057], [7.748, 3.959, 21.396], [9.129, 0.602, 17.465], [2.69, 2.312, 17.655], [8.778, 9.155, 17.876], [6.325, 5.388, 15.483], [9.115, 2.464, 21.274], [2.387, 8.549, 15.401], [-0.064, 1.014, 21.885], [1.724, 10.171, 17.524], [3.524, 0.611, 17.869], [6.557, 0.779, 20.432], [3.484, 9.921, 14.43], [10.188, 4.478, 17.567], [2.607, 8.012, 21.793], [1.417, 0.883, 20.364], [7.61, 8.066, 14.53], [1.023, 7.49, 20.586], [5.528, 9.433, 20.164], [0.099, 2.465, 19.661], [-0.181, 5.756, 19.992], [0.565, 9.458, 20.7], [2.16, 4.631, 18.687], [9.075, 10.587, 12.965], [2.357, 1.674, 13.526], [6.623, 10.618, 14.398], [8.671, 3.706, 11.774], [3.352, 6.499, 14.603], [9.532, 0.574, 14.348], [8.137, 7.162, 17.159], [7.118, 2.636, 13.77], [5.229, 4.5, 18.426]]}, "run_times": ["melt and quench of 2 cells with the learned potential PET-MAD, 64 runs (153 atoms): 1,815 to 4,744 s each on 4 vCPUs (AMD EPYC, Intel Xeon).", "r²SCAN relaxation, 127 runs (153 atoms): 96 to 649 s each on 16 vCPUs (AMD EPYC, Intel Xeon).", "HSE06 single point, 4 runs (153 atoms): 370 to 755 s each on 16 vCPUs (AMD EPYC, Intel Xeon)."]}